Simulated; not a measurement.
{"formula": "AuSb", "space_group": "Fm-3m", "property": "optical response and colour of a metal", "method": {"name": "r²SCAN", "program": "dft", "known_error": "In our tests on 21 metals, its reflectance near 633 nm missed the measured one by 4 percentage points in the median, but by 19 to 28 in copper, TiN and AuAl₂, and in an earlier test by 38 in VN."}, "notes": ["The spectrum is that of independent particles, without local fields or spin–orbit coupling. The free electrons' damping isn't calculated, but taken as 0.1 eV. The transitions between bands are smeared by 0.1 eV, and their lifetimes, which would smooth peaks and dips, are left out.", "A reflectance is a flat surface's at normal incidence, and the colour is that of its mirror reflection in daylight. They and ε are means over polarisations. The film is free-standing and has that mean ε, and the sunlight is AM1.5G. The sphere is far smaller than the wavelength, and a value for a range is a mean over photon energy. The dip is the lowest clear local minimum from 390 to 750 nm, and its place is only rough.", "r²SCAN puts the filled d bands of Au too high, so any transitions from them begin too low, in a true metal by some tenths of an eV.", "The lowest plasmon is taken as the first energy at which ε₁ rises through zero with an ε₂ under 2, or under 5 if that zero is sharp. The strongest peak of energy loss can lie far higher. Over 8 eV ε₁ often grazes zero, so the plasmon can be many eV wide, and another zero could have counted. Its energy hasn't been tested against measurement."], "values": {"unscreened_plasma_energy_of_free_electrons_eV": 9.95, "lowest_plasmon_eV": 9.6, "interband_onset_eV": null, "reflectance_percent": {"450 nm": 82, "550 nm": 73, "633 nm": 79, "650 nm": 80}, "permittivity_at_633_nm": {"ε1": -23, "ε2": 18}, "dip_in_reflectance": {"wavelength_nm": 540, "reflectance_percent": 73}, "interband_ε2": {"0.5 eV": 31, "0.75 eV": 32, "1 eV": 26, "1.25 eV": 21, "1.5 eV": 18, "2 eV": 17, "3 eV": 7.0, "5 eV": 3.3}, "plasmonic_quality_−ε1/ε2_at_633_nm": 1.3, "colour_CIELAB": {"L*": 90, "a*": 4, "b*": -5, "C*": 7}, "sunlight_absorbed_by_an_opaque_piece_percent": 16, "daylight_through_a_10_nm_film_percent": 17, "absorption_of_a_small_sphere_in_water_um2_per_um3": {"400 to 700 nm": 7.7, "700 to 1350 nm": 1.6}, "mean_interband_ε2_from_800_to_2500_nm": 25}, "structure": {"cell": {"a": 5.7}, "sites": [["Au", "4a", 0, 0, 0], ["Sb", "4b", 0.5, 0.5, 0.5]], "relaxed_in": "r²SCAN", "starting_structure": "a calculated one from the Alexandria database"}, "ground_state": {"method": "r²SCAN", "program": "dft", "energy_above_hull_meV_per_atom": 27, "magnetic_order": "none"}, "notes_on_the_results": {"notes": ["With the transitions between bands, the lowest plasmon lies at 9.60 eV, where the mean ε₁ rises through zero and ε₂, with the free electrons' part, is 1.5.", "The mean ε₂ of the transitions between bands is already over 1 at 0.3 eV, the lowest energy that is looked at, so no onset is given. A clear window, in which it stays under 1 just above the plasmon, is looked for only where the plasmon lies under 5 eV.", "Between 0.5 and 5 eV, a small sphere of it in water absorbs with its most prominent peak at 2.28 eV, where its cross-section for each volume is 8.4 μm² per μm³ and ε is −17 + 20i. By 5 eV that cross-section has risen further, to 158. The sphere's plasmon needs ε₁ near −3.5 and a small ε₂.", "The remaining notes are on the crystal's structure and ground state.", "The crystal's relaxation began in space group P2_1/m with 4 atoms in the primitive cell, and ended within 0.03 Å of the higher symmetry of space group Fm-3m."]}, "run_times": {"this_property": ["r²SCAN single point with independent-particle optics (2 atoms, 11×11×11 k-mesh, 33 bands, k·p interpolation between the k-points): 18 s on 4 vCPUs (AMD EPYC)."]}}